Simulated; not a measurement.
{"formula": "TiCrCo", "space_group": "Imma", "property": "relaxed structure and formation energy", "method": {"name": "r²SCAN", "program": "dft", "known_error": "On magnetic metals in our tests, it missed measured formation enthalpies by 0.08 eV per atom and volumes by 2% on average. Its competing phases and elements may have used any of our builds. Put on one zero, their energies agreed within 0.13 meV per atom in nine of ten, but about one magnetic run in fifty ended in another state."}, "notes": ["A learned potential took the relaxation's first steps, and DFT finished it. No distortion of lower symmetry was looked for, except any that an order of spins or orbitals brings, so the crystal may be unstable against one.", "The hull is built from a list of measured and predicted phases of these elements, in the same method. Most of those were relaxed by a learned potential and then loosely by DFT, which in a few left the potential's cell as it was.", "In our tests the cohesive energies of 22 transition metals missed by 0.4 eV per atom on average, and a compound carries its elements' errors in proportion.", "The states at the Fermi level are averaged over about 0.1 eV.", "r²SCAN puts the magnetic metals Cr, Fe and Co too low in energy beside many of their compounds, so one that has been made can seem unstable, most of all where that element is among its competing phases. In our tests, the formation energies of CoSb, Co₂P, Zr₂Co, HfCo₂, FeGe, FeSi and Cr₃Si lay about 0.1 to 0.2 eV per atom above measured ones, but those of Pt's alloys with Cr or Fe (CrPt₃, FePt, FePt₃ and Fe₃Pt) lay about as far below.", "r²SCAN can give a metal moments that are too large, or that the real one lacks, and can choose the wrong order."], "caution": "Some of these results are doubtful; see the notes after them.", "values": {"formation_energy_eV_per_atom": -0.058, "energy_above_hull_meV_per_atom": 214, "cohesive_energy_eV_per_atom": 4.36, "band_gap_eV": 0.0, "states_at_fermi_level_per_eV_per_atom": 0.8, "unenhanced_sommerfeld_coefficient_mJ_per_K2_per_mol_of_atoms": 1.88, "density_g_per_cm3": 6.8, "volume_Å3_per_atom": 12.93, "magnetic_order": "antiferromagnetic", "kind_of_order_is_decided_in_this_method": true, "net_moment_μB_per_formula_unit": 0.0, "dimensions_of_bonding": 3, "is_polar": false, "nearest_neighbours_Å": {"Cr–Cr": 2.3, "Cr–Co": 2.4, "Ti–Co": 2.74}, "neighbours": {"Ti": "6 Co (4 at 2.74 and 2 at 2.86 Å), 6 Cr (2 at 2.81 and 4 at 2.85 Å) and 4 Ti (2 at 2.89 and 2 at 2.98 Å)", "Cr": "2 Cr at 2.30 Å, 4 Co at 2.40 Å and 6 Ti (2 at 2.81 and 4 at 2.85 Å) [icosahedron]", "Co": "4 Cr at 2.40 Å, 2 Co at 2.45 Å and 6 Ti (4 at 2.74 and 2 at 2.86 Å) [icosahedron]"}, "lowest_mixture_of_other_formulas": [{"formula": "TiCo", "space_group": "Pm-3m", "share_of_atoms": 0.667, "formation_energy_eV_per_atom": -0.408, "structure_is_from": "the Materials Project"}, {"formula": "Cr", "share_of_atoms": 0.333}], "energy_above_that_mixture_meV_per_atom": 214}, "structure": {"cell": {"a": 4.609, "b": 4.902, "c": 6.866}, "sites": [["Ti", "4e", 0, 0.25, 0.6229], ["Cr", "4c", 0.25, 0.25, 0.25], ["Co", "4a", 0, 0, 0]], "relaxed_in": "r²SCAN", "before_relaxation": {"source": "a calculated one from the Alexandria database", "space_group": "Imma", "cell": {"a": 4.593, "b": 4.881, "c": 6.85}, "sites": [["Ti", "4e", 0, 0.25, 0.6219], ["Cr", "4c", 0.25, 0.25, 0.25], ["Co", "4a", 0, 0, 0]]}}, "notes_on_the_results": {"notes": ["The formation energy is relative to ω-Ti (lower in r²SCAN than its usual form), antiferromagnetic bcc Cr and ferromagnetic fcc Co (lower in r²SCAN than its usual form).", "Another structure of this formula, one built by analogy with a form of TiCrMn, in space group Amm2, lies 12 meV per atom above the crystal.", "In its magnetic order, a distortion strains the crystal by up to 0.9%, which is averaged out in the structure that is given."]}, "run_times": {"relaxation_and_ground_state": ["The learned potential PET-OMat, first guess at the structure, which DFT may not use (6 atoms): 8 s on 4 vCPUs (AMD EPYC).", "r²SCAN single point, 3 runs (6 atoms, spin-polarised): from 46 s (5×5×5 k-mesh) to 2.1 min (576 k-points, light settings) on 4 vCPUs (Intel Xeon), summing to 4.1 min.", "r²SCAN relaxation, 7 runs (spin-polarised): from 12 s (6 atoms, 8×8×8 k-mesh, 7 steps) to 56 s (12 atoms, 240 k-points, 7 steps) on 16 vCPUs, summing to 4.3 min.", "r²SCAN relaxation (6 atoms, 8×8×8 k-mesh, 6 steps): 36 s on 4 vCPUs (Intel Xeon).", "r²SCAN single point, 26 runs: from 10 s (6 atoms, 8×8×8 k-mesh, light settings) to 99 s (12 atoms, 256 k-points, spin-polarised, light settings) on 4 vCPUs (Intel Xeon), summing to 18 min.", "r²SCAN single point, 9 runs (spin-polarised): from 16 s (6 atoms, 8×8×8 k-mesh, light settings) to 41 s (6 atoms, 1,100 k-points) on 16 vCPUs (Intel Xeon), summing to 3.7 min.", "r²SCAN single point with band energies, 2 runs (6 atoms, 1,100 k-points, bands at 688 k-points, spin-polarised): 43 s to 1.8 min each on 16 vCPUs (Intel Xeon).", "Together these used 4.3 vCPU-hours."]}}